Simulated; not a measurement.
{"formula": "CoPd2Pt", "space_group": "P4mm", "property": "Bader charges", "method": {"name": "r²SCAN, with Bader's analysis of the density", "program": "our DFT code", "known_error": "In our tests on over 100 crystals, our DFT code's and VASP's mean charges of an element differed by 0.01 e in the median, and by about 0.3 e at most, in perchlorates, where our DFT code's match a calculation with all the electrons."}, "notes": ["Sites are numbered by element in the order of the structure's list, and are given only where an element's atoms differ by 0.05 e or more.", "A Bader charge is not an oxidation state: in a salt it's usually smaller, and in an alloy it also counts how the atoms share the space.", "Our own script averages the atoms' charges, and gives any maximum of the density on a bond between two like atoms of a non-metal or metalloid to those atoms.", "Electrons between the atoms, as in an electride, count as an atom's unless the density has a maximum there.", "The values leave out spin–orbit coupling.", "The remaining notes are on the crystal's structure and ground state.", "r²SCAN puts the magnetic metals Cr, Fe and Co too low in energy beside many of their compounds, so one that has been made can seem unstable, most of all where that element is among its competing phases.", "r²SCAN can give a metal moments that are too large, or that the real one lacks, and can choose the wrong order."], "values": {"mean_charges_e": {"Co": 0.57, "Pd": -0.1, "Pt": -0.37}, "charges_of_unlike_sites_e": {"Pd1": 0.01, "Pd2": -0.21}, "mean_basin_volumes_Å3": {"Co": 10.1, "Pd": 15.0, "Pt": 16.4}}, "structure": {"cell": {"a": 2.713, "c": 7.678}, "sites": [["Co", "1a", 0, 0, 0], ["Pd", "1a", 0, 0, 0.4997], ["Pd", "1b", 0.5, 0.5, 0.2325], ["Pt", "1b", 0.5, 0.5, 0.7695]], "relaxed_in": "r²SCAN", "starting_structure": "a calculated one from the Alexandria database"}, "ground_state": {"method": "r²SCAN", "program": "our DFT code", "energy_above_hull_meV_per_atom": 5, "magnetic_order": "ferromagnetic"}, "run_times": {"this_property": ["Our DFT code, r²SCAN single point with Bader charges (4 atoms, 3,468 k-points, spin-polarised): 2.4 min on 4 vCPUs (AMD EPYC)."]}}